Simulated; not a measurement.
{"formula": "Na2GeOS2", "space_group": "Cmc2_1", "property": "effective masses", "method": {"name": "r²SCAN without spin–orbit coupling or phonons, as the bare bands' conductivity masses, averaged over each edge's carriers at 300 K", "program": "The DFT code and BoltzTraP2 26.3.1", "known_error": "In our tests against HSE06 with spin–orbit coupling, r²SCAN's mean masses were 8% off for the electrons of 12 semiconductors and 13% off for the holes of nine, which were mostly too light."}, "notes": ["A carrier's mass is the harmonic mean over directions.", "The distance to the next band is the least at one k-point, among the states within 0.1 eV of the edge.", "Coordinates of k are in the reciprocal axes of the conventional cell.", "The remaining notes are on the crystal's structure and ground state.", "The gap in r²SCAN is typically 20 to 30% too narrow, by our tests."], "structure": {"cell": {"a": 13.389, "b": 6.821, "c": 5.472}, "sites": [["Na", "8b", 0.1478, 0.1954, 0], ["Ge", "4a", 0, 0.366, 0.4284], ["O", "4a", 0, 0.4026, 0.0933], ["S", "8b", 0.1404, 0.2233, 0.5029]], "relaxed_in": "r²SCAN", "starting_structure": "a calculated one, made by putting other elements into a structure from the Materials Project or the Crystallography Open Database and relaxing it with the learned potential PET-OMat"}, "values": {"electron_mass_mₑ": 0.44, "electron_masses_by_direction_mₑ": {"along c": 0.42, "along a": 0.42, "along b": 0.5}, "electron_density_of_states_mass_mₑ": 0.43, "effective_density_of_conduction_states_at_300_K_per_cm3": 7e+18, "conduction_bottom_at": "Γ", "distance_to_the_next_conduction_band_eV": 1.72, "hole_mass_mₑ": 1.9, "hole_masses_by_direction_mₑ": {"along a": 1.3, "along c": 2.4, "along b": 2.8}, "hole_density_of_states_mass_mₑ": 1.9, "effective_density_of_valence_states_at_300_K_per_cm3": 6.8e+19, "valence_top_at": "zone-boundary point k = (1, 0, 0)", "distance_to_the_next_valence_band_eV": 0.25}, "ground_state": {"method": "r²SCAN", "program": "dft", "energy_above_hull_meV_per_atom": 0, "magnetic_order": "none"}, "run_times": {"this_property": ["r²SCAN single point with band energies, 2 runs (12 atoms, 48 k-points): 22 s (bands at 31 k-points) and 27 s (bands at 45 k-points) on 4 vCPUs (Intel Xeon).", "r²SCAN single point with band energies, 4 runs (12 atoms, 48 k-points): from 10 s (bands at 169 k-points) to 34 s (bands at 320 k-points) on 16 vCPUs (Intel Xeon), summing to 87 s.", "BoltzTraP2, band interpolation and Boltzmann transport (12 atoms, 4 bands, 462 irreducible k-points): 12 s on 4 vCPUs (AMD EPYC).", "Together these used 27 vCPU-minutes."]}}